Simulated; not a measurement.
{"formula": "LaMgMnSnO6", "space_group": "Pc", "property": "piezoelectric response", "method": {"name": "r²SCAN+U (U = 1.7 eV on Mn), from the Berry phases and stresses of strained cells, the Born charges and the vibrations at Γ, at 0 K, with those charges from Berry phases, and with the electronic permittivity in HSE06, in its magnetic order", "program": "dft", "known_error": "In our tests of r²SCAN on three crystals like wurtzite, d₃₃ was 2 to 20% from the measured one, and a soft crystal's coefficients, or those whose electrons' and atoms' parts largely cancel, can be much further off; none of those tests was on a magnet."}, "notes": ["Perturbation theory here doesn't take r²SCAN with spin, so the electronic permittivity, on which k² and g rest in part, is HSE06's. In our tests HSE06's electronic permittivity was 5% below the measured one in MnO, and 7 to 25% below PBEsol+U's in four oxides.", "The coefficients are the independent ones of one domain, in Voigt's notation, with x along a and y in the plane of a and b. e is for a held strain, and d for a free crystal. Both change sign in the inverted crystal.", "The values leave out spin–orbit coupling.", "The remaining notes are on the crystal's structure and ground state.", "In our tests on oxides, the gap in r²SCAN with a U missed measured ones by 0.5 eV on average, and was about as often too wide as too narrow.", "r²SCAN+U can choose the wrong magnetic order, or give one to a crystal that really has none."], "structure": {"cell": {"a": 5.31, "b": 5.493, "c": 9.609, "beta": 121.31}, "sites": [["Mg", "2a", 0, 0.1896, 0], ["La", "2a", 0.4451, 0.289, 0.4916], ["Mn", "2a", 0.2043, 0.2499, 0.7429], ["Sn", "2a", 0.7152, 0.2496, 0.2429], ["O", "2a", 0.0621, 0.0136, 0.308], ["O", "2a", 0.3404, 0.458, 0.1854], ["O", "2a", 0.4063, 0.0249, 0.6757], ["O", "2a", 0.6342, 0.2848, 1.0127], ["O", "2a", 0.8585, 0.1894, 0.4822], ["O", "2a", 0.9869, 0.4414, 0.8184]], "relaxed_in": "r²SCAN+U (U = 1.7 eV on Mn)", "starting_structure": "a guess, made by putting other elements into a known structure and scaling its cell"}, "values": {"largest_longitudinal_e_C_per_m2": 1.2, "largest_longitudinal_d_pC_per_N": 8.2, "largest_shear_d_pC_per_N": 13.0, "size_of_hydrostatic_d_pC_per_N": 4.4, "largest_longitudinal_g_mV_m_per_N": 46.0, "largest_thickness_coupling_k2_percent": 4.5, "largest_shear_thickness_coupling_k2_percent": 6.9, "largest_clamped_film_e31f_C_per_m2": 1.28, "largest_harvesting_figure_GPa": 9.4, "e_C_per_m2": {"e11": 0.03, "e12": -0.24, "e13": -0.57, "e15": -0.14, "e24": -0.1, "e26": -0.35, "e31": 0.09, "e32": -0.46, "e33": -0.34, "e35": -0.97}, "d_pC_per_N": {"d11": 1.9, "d12": -0.3, "d13": -4.6, "d15": -2.1, "d24": -1.6, "d26": -4.3, "d31": 1.3, "d32": -1.8, "d33": -2.7, "d35": -12.8}, "elastic_constants_GPa": {"C11": 273, "C12": 129, "C13": 106, "C22": 282, "C23": 93.8, "C33": 167, "C44": 64.5, "C55": 77.9, "C66": 81.5, "C15": -20.3, "C25": -10.6, "C35": -11.8, "C46": -1.8}}, "ground_state": {"method": "r²SCAN+U", "program": "dft", "energy_above_hull_meV_per_atom": 127, "magnetic_order": "antiferromagnetic"}, "notes_on_the_results": {"notes": ["The longitudinal e is largest in size along (x, y, z) = (0.54, 0.00, 0.84), at −1.20 C/m². Of that, +0.05 comes from the electrons with the atoms held, and −1.25 from the atoms' shifts.", "A plate's most nearly longitudinal thickness vibration has a coupling k² of up to 4.5%, with the plate's normal along (x, y, z) = (0.46, 0.00, 0.89). Along it, the static permittivity with the cell held is 18.8, and the stiffness against stretching is 181 GPa. A shear thickness vibration's k² is up to 6.9%, with the normal along (x, y, z) = (−0.03, 0.00, 1.00). Its motion is along (x, y, z) = (0.99, 0.00, 0.17), with an e of 1.01 C/m² in size and a stiffness at zero field of 76.1 GPa. The static permittivity along that normal is 20.2.", "In a film that its substrate holds in the plane, the transverse coefficient e₃₁,f, which is the charge on its faces for a stretch in the plane, is up to 1.28 C/m² in size, with the film's normal along (x, y, z) = (0.48, 0.00, 0.87). With that normal, e₃₁,f is +1.28 C/m² for a stretch along (x, y, z) = (0.87, 0.00, −0.48), against +0.08 for one across that. Of the +1.28, −0.08 comes from the electrons with the atoms held, and +1.36 from the atoms' shifts. The harvesting figure e₃₁,f²/ε is up to 9.4 GPa, with the normal along (x, y, z) = (0.49, 0.00, 0.87), where the film's relative permittivity is 19.6.", "In size, the largest longitudinal d is 8.2 pC/N, along (x, y, z) = (0.50, 0.00, 0.87). The largest voltage coefficient g of a plate with electrodes on its faces, which is d over the free crystal's permittivity, both along its normal, is 46.0 mV m/N, along (x, y, z) = (0.54, 0.00, 0.84). The largest shear coefficient of any cut is 13.0 pC/N in size, with the field along (x, y, z) = (−0.07, 0.00, 1.00), and the shear in a plane that contains the field. The hydrostatic coefficient, which is the polarisation that an equal pressure on all sides gives, is 4.4 pC/N in size.", "For comparison, the crystal was relaxed again and calculated wholly in PBEsol, with a U of 3.9 eV on Mn. Its volume there is 0.3% smaller. Its gap on the k-mesh is then 1.58 eV. That gives a largest longitudinal e of 1.12 C/m² and d of 8.2 pC/N. That relaxation, and any run in PBEsol with phonons or Berry phases, count in this record's times, but not in its values."]}, "run_times": {"this_property": ["r²SCAN+U finite-difference Γ-point phonons with their ground state (20 atoms, 75 k-points, spin-polarised): 43 min on 16 vCPUs (Intel Xeon).", "r²SCAN+U single point with Berry-phase polarisation, 70 runs (20 atoms, spin-polarised): from 21 s to 97 s (both of those: 144 k-points) on 16 vCPUs, summing to 56 min.", "HSE06 single point (20 atoms, 24 k-points, spin-polarised): 6.3 min on 16 vCPUs (Intel Xeon).", "HSE06 DFPT permittivity and Born charges with their ground state (20 atoms, 24 k-points, further k-points of its own for the field's response, spin-polarised): 3.4 min on 32 vCPUs (AMD EPYC).", "PBEsol+U single point, 4 runs (20 atoms, spin-polarised): from 10 s (24 k-points, light settings) to 34 s (36 k-points) on 4 vCPUs, summing to 89 s.", "PBEsol+U single point (20 atoms, 168 k-points, spin-polarised): 27 s on 16 vCPUs (AMD EPYC).", "PBEsol+U search for the lowest filling of the orbitals, 2 runs (20 atoms, 12 k-points, spin-polarised, light settings): 9 to 22 s each on 4 vCPUs.", "PBEsol+U relaxation (20 atoms, 36 k-points, spin-polarised, 6 steps): 13 s on 16 vCPUs (AMD EPYC).", "PBEsol+U single point with band energies, 3 runs (20 atoms, 168 k-points, spin-polarised): from 39 s (bands at 155 k-points) to 62 s (bands at 15 k-points) on 16 vCPUs, summing to 2.4 min.", "PBEsol+U DFPT Γ-point phonons, permittivity and Born charges with their ground state (20 atoms, 75 k-points, further k-points of its own for the field's response, spin-polarised): 5.6 min on 16 vCPUs (Intel Xeon).", "PBEsol+U single point with Berry-phase polarisation, 9 runs (20 atoms, 168 k-points, spin-polarised): 26 to 74 s each on 16 vCPUs, summing to 7.8 min.", "Together these used 34 vCPU-hours."]}}